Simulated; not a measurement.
{"formula": "Na(CH4ON2)Cl·H2O", "space_group": "C2", "property": "surface energy and band edges", "of": {"face": "(2 0 -1)", "terminations": ["H, with O at 0.25 Å, H at 0.50 Å and H at 0.84 Å beneath it as cut", "H, with HCl at 0.20 Å beneath it as cut"]}, "method": {"name": "r²SCAN+rVV10 on a slab, with HSE06 for the band edges that are marked so", "program": "dft", "known_error": "In our tests on ten faces, ionisation energies were on average 0.4 eV off in HSE06 and 0.8 in r²SCAN, and up to 1.1 and 1.7 too low (MgO), and seven faces' affinities 0.3 and 0.4 eV off on average, and up to 0.9 and 1.2; the surface energy is untested."}, "notes": ["The band edges are the crystal's own, and leave out the face's states in the gap, which either side may hold.", "Layers, chains or molecules can stay where the learned potential left them, with forces under the limit, so the outer atoms' moves are unsure.", "The slab's two sides differ, so its energy and stress are their means, and any pair of numbers is in the order of the terminations.", "The slab is bare and stoichiometric. A learned potential (PET-OMat) chose its cut and starting positions, from which r²SCAN+rVV10 relaxed it, with its middle held. A reconstruction may have been missed.", "The remaining notes are on the crystal's structure and ground state.", "The gap in r²SCAN+rVV10 is typically 20 to 30% too narrow, by our tests."], "caution": "Some of these results are doubtful; see the notes after them.", "values": {"mean_surface_energy_J_per_m2": 0.29, "ionisation_energy_eV": [7.25, 7.02], "electron_affinity_eV": [1.74, 1.51], "ionisation_energy_hse06_eV": [7.94, 7.71], "electron_affinity_hse06_eV": [1.38, 1.15], "filled_surface_states_above_valence_top_eV": 0.26, "mean_tensile_surface_stress_averaged_over_directions_N_per_m": 0.2, "outer_atoms_move_out_from_slab_middle_A": [{"H": 0.06}, {"H": -0.41}]}, "structure": {"cell": {"a": 18.275, "b": 5.074, "c": 6.353, "beta": 109.27}, "sites": [["Na", "4c", 0, 0, 0.2379], ["C", "4c", 0.1622, 0.7943, 0.1704], ["O", "2a", 0, 0.3517, 0], ["O", "2b", 0, 0.6836, 0.5], ["O", "4c", 0.0895, 0.8001, 0.0839], ["N", "4c", 0.1976, 0.6233, 0.3338], ["N", "4c", 0.2073, 0.963, 0.105], ["H", "4c", 0.0433, 0.4763, 0.0413], ["H", "4c", 0.0441, 0.563, 0.5461], ["H", "4c", 0.165, 0.4971, 0.389], ["H", "4c", 0.1823, 0.0683, 0.9642], ["H", "4c", 0.2559, 0.6006, 0.3861], ["H", "4c", 0.2343, 0.4527, 0.8289], ["Cl", "4c", 0.117, 0.2161, 0.6066]], "relaxed_in": "r²SCAN+rVV10", "starting_structure": "a measured one from the Crystallography Open Database", "slab": {"atoms": 78, "thickness_A": 17.8, "surface_cell": {"a": 5.07, "b": 9.59, "gamma": 74.7}}}, "ground_state": {"method": "r²SCAN+rVV10", "program": "dft", "energy_above_hull_meV_per_atom": 20, "magnetic_order": "none"}, "notes_on_the_results": {"notes": ["Relaxing moves H atoms by up to 2.1 Å, so the values are of a face that has rearranged, and may no longer end as it was cut.", "The cut breaks 4.3 Na–Cl (2.85 Å) and 2.1 Na–O (2.31 Å) bonds per nm², besides 2.1 H–Cl (2.16 Å) contacts and 4.3 H···Cl (2.32 Å) hydrogen bonds, for the two new faces together.", "The remaining notes are on the crystal's structure and ground state.", "Its volume ends 6% smaller than in the measured structure from which it began. The calculation leaves out thermal and zero-point expansion."]}, "run_times": {"this_property": ["The learned potential PET-OMat, first guess at the structure, which DFT may not use (26 atoms): 12 s on 4 vCPUs (AMD EPYC).", "The learned potential PET-OMat, screening and relaxations of candidate slabs, 4 runs: from 6.3 min (at most 200 atoms, 1 face) to 15 min (at most 128 atoms, 13 faces) on 16 vCPUs (AMD EPYC), summing to 38 min.", "r²SCAN+rVV10 relaxation in a fixed cell, 6 runs (cell with vacuum): from 31 s (52 atoms, 8 k-points, 12 steps) to 49 s (78 atoms, 12 k-points, 9 steps) on 16 vCPUs (AMD EPYC), summing to 4.2 min.", "r²SCAN+rVV10 single point, 13 runs: from 6 s (52 atoms, 6 k-points, cell with vacuum) to 29 s (78 atoms, 12 k-points, cell with vacuum) on 16 vCPUs (AMD EPYC), summing to 3.8 min.", "r²SCAN+rVV10 single point (26 atoms, 48 k-points): 22 s on 4 vCPUs (AMD EPYC).", "r²SCAN+rVV10 single point with band energies, 3 runs (78 atoms, bands at 22 k-points, cell with vacuum): from 52 s (16 k-points) to 64 s (12 k-points) on 16 vCPUs (AMD EPYC), summing to 3.0 min.", "r²SCAN+rVV10 single point with band energies, 2 runs (26 atoms, bands at 1 k-point): 13 s (30 k-points) and 16 s (36 k-points) on 4 vCPUs (Intel Xeon).", "HSE06 single point, 4 runs: from 15 s (26 atoms, 30 k-points) to 39 s (52 atoms, 6 k-points, cell with vacuum) on 16 vCPUs (AMD EPYC), summing to 1.8 min.", "Together these used 14 vCPU-hours.", "These runs were for 3 cuts of its faces together."]}}